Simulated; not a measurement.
{"film": "amorphous As₂Se₃", "guest": "Nb", "method": "Plane-wave PAW DFT in our DFT code, at Γ, in fixed periodic cells with one added atom of the guest. Many starts were proposed by a learned potential, and r²SCAN found every structure here, with a cutoff of 330 eV, coarse grids and a held total spin. Energies are single points at those structures, with a free spin and the program's search for lower electronic states, in r²SCAN, r²SCAN+rVV10 and PBEsol at 570 eV, and in HSE06 and DD-PBE0 at 510 eV. (The cutoffs are smooth, and the program's warnings quote their upper ends, 10% higher.) Another method may prefer another site, spin or path than r²SCAN's. DD-PBE0 is PBE0 with 1/ε∞ of exact exchange, here 0.13. A full shell with a wide gap was tested for a magnetic state only in r²SCAN. There is no spin–orbit coupling, and no thermal or zero-point term. A cell's highest filled and lowest empty Kohn–Sham levels are given where they lie at the guest, shifted for its images, which can put them outside the gap.", "cells": "The film is modelled by 6 periodic cells, with no surface, which were chosen from 10 for a low energy and a wide gap. First a learned NEP potential quenched them from the melt at a median rate of about 0.5 K/ps under 0.3 GPa, and the learned PET-MAD-S 1.6 annealed those. r²SCAN, in an earlier build of our DFT code, then aged each by keeping whichever of over 100 local disturbances lowered it, and r²SCAN+rVV10 relaxed it to zero stress. This record uses 2 of them.", "check_against_measurements": "We found no measured energy of solution or charge level to check these against. The charges missed their comparison: cells with Cu, Ag or Au are stablest at −1 at mid-gap, while tracers of all three drift as about +1 in the real glass. In HSE06, +1 lies under 0.1 eV higher (4% of the gap or less). The guest's Bader charge is nearly the same at both, so the glass holds the two further electrons. Ten ions' bonds in silica, two silicate glasses and As₂Se₃ were a mean of 3.7% from those in X-ray absorption, and mostly too long, which missed our mark of 3%. The measured ions have compensating charges nearby, which these lack, and six are in a glass of another composition.", "known_errors": "Cells scatter by a median 0.14 eV, and in 10 trials another seed's first search moved the stablest energy by a mean of 0.15 eV (each about 6% of a typical one), and at worst by 0.65 eV. In cells four times as large, 9 energies at charge +1 moved by a mean of 0.02 eV (about 1%), 16 at +2 by 0.10 eV (2%), and 10 at higher charges by 0.25 eV (5%), and at worst by 0.53 eV. About a tenth of charged sites have a potential that is centred away from the guest, and can be further off. VASP's r²SCAN, at the same structures, differed from 21 energies of solution by a mean of 0.04 eV (1.5%). A search twice as hard found a site over 0.1 eV lower for 16 of 81 charges, and ended that much higher for 3. Real films have rarer and deeper sites, and other defects, than a few small cells do, and their density may differ.", "film_alone": {"atoms_in_a_cell": {"As": 42, "Se": 63}, "density_g_per_cm3": 4.47, "r²SCAN_permittivity_at_Γ_as_a_median_of_three_cells": {"static": 10.57, "optical": 7.47}, "gap_at_Γ_eV": {"r²SCAN": 1.52, "r²SCAN+rVV10": 1.5, "PBEsol": 1.23, "HSE06": 2.0, "DD-PBE0": 2.0}, "flaws_summed_over_these_cells": {"As with 4 bonds": 1, "Se with 3 bonds": 2, "Se with 1 bonds": 1}}, "definitions": "An energy of solution is that of moving one atom from its own crystal (bcc Nb, relaxed in each semilocal method on a dense mesh), or from the vacuum, to the lowest site found in a cell. Any electrons go to or from the middle of that method's gap. A real contact sets another Fermi level, and each eV higher adds the charge × 1 eV, so a negative energy needn't mean that the metal dissolves. A charge is the whole cell's, and needn't be the guest's oxidation state. Its images are corrected by Kumagai and Oba's scheme. Charges from 0 to +5 were tried. A learned potential relaxed over 100 starts in a cell, in its voids and its bonds, and at each charge r²SCAN relaxed the lowest few and some others. The guest replaces no atom, so a slow reaction with the film could end lower. A charge has values only if r²SCAN leaves no loose electron, hole or spin in the film in at least half of the cells, though the film's own bonds may take up or give a pair of electrons. A level under 0 or over the gap lies in a band. Two of the film's atoms count as bonded up to 0.33 Å over their covalent radii's sum, unless both are Si, Ge, B or P and they share two or more N, O or C neighbours. A bond is listed as broken or made only if their distance also changes by over 0.5 Å, and a metal's contacts with metals, Si or Ge aren't listed.", "stablest_charge_at_mid-gap": {"r²SCAN": "+1", "r²SCAN+rVV10": "+1", "PBEsol": "+1", "HSE06": "+1", "DD-PBE0": "+1"}, "its_mean_energy_of_solution_eV": {"from_its_crystal": {"r²SCAN": -2.04, "r²SCAN+rVV10": -2.11, "PBEsol": -2.44}, "from_the_free_atom": {"r²SCAN": -8.46, "r²SCAN+rVV10": -8.87, "PBEsol": -10.14, "HSE06": -8.27, "DD-PBE0": -8.5}}, "references'_moments_μB": {"the_free_atom": 5.0}, "mean_charge_levels_over_the_valence_edge_eV": {"r²SCAN": {"+5/+3": -0.37, "+3/+1": -0.02, "+1/0": 0.86}, "r²SCAN+rVV10": {"+5/+3": -0.37, "+3/+1": -0.03, "+1/0": 0.85}, "PBEsol": {"+5/+3": -0.46, "+3/+1": -0.14, "+1/0": 0.75}, "HSE06": {"+5/+3": -0.05, "+3/+1": 0.18, "+1/0": 1.16}, "DD-PBE0": {"+5/+3": -0.03, "+3/+1": 0.2, "+1/0": 1.14}}, "methods_agree_on": {"the_stablest_charge": true, "the_sign_from_its_crystal": true, "the_sign_from_the_free_atom": true}, "by_charge": {"0": {"mean_from_its_crystal_eV": {"r²SCAN": -1.94, "r²SCAN+rVV10": -2.01, "PBEsol": -2.3}, "mean_from_the_free_atom_eV": {"r²SCAN": -8.36, "r²SCAN+rVV10": -8.78, "PBEsol": -10.01, "HSE06": -8.11, "DD-PBE0": -8.36}, "r²SCAN_lowest_sites": {"cell 1": {"from_its_crystal_eV": -1.37, "film's_bonds_changed": {"broken": {"As–Se": 5, "Se–Se": 1}, "made": {"As–Se": 2}}, "neighbours_Å": "Se 2.56, Se 2.58, Se 2.61, Se 2.66, As 2.68, Se 2.73, As 2.75, Se 2.76", "guest's_Bader_charge_e": 1.61, "cell's_moment_μB": 1.0, "guest's_Hirshfeld_moment_μB": 0.11, "highest_filled_level": {"over_the_film's_valence_edge_eV": 0.42, "share_on_the_guest": 0.09}, "lowest_empty_level": {"over_the_film's_valence_edge_eV": 0.79, "share_on_the_guest": 0.11}, "atoms_within_3.6_Å_of_the_guest_xyz": "Se 0.96 -2.20 0.89; Se 0.70 2.11 -1.32; Se -2.08 -1.10 -1.13; Se 0.92 1.16 2.21; As -2.34 -0.57 1.18; Se -1.94 1.81 0.65; As 2.51 0.73 -0.88; Se 0.88 -2.09 -1.57"}, "cell 2": {"from_its_crystal_eV": -2.5, "film's_bonds_changed": {"broken": {"As–Se": 25, "Se–Se": 1}, "made": {"As–Se": 23, "As–As": 1}}, "neighbours_Å": "Se 2.50, Se 2.55, Se 2.56, Se 2.65, Se 2.68, Se 2.78, As 2.79", "guest's_Bader_charge_e": 1.6, "cell's_moment_μB": 1.0, "guest's_Hirshfeld_moment_μB": 0.55, "highest_filled_level": {"over_the_film's_valence_edge_eV": 0.83, "share_on_the_guest": 0.36}, "atoms_within_3.6_Å_of_the_guest_xyz": "Se 0.11 2.37 -0.80; Se 1.50 -1.74 -1.12; Se -2.40 0.01 0.88; Se 0.49 -1.10 2.36; Se 2.36 0.79 1.00; Se -1.20 -0.30 -2.49; As -2.16 1.45 -1.00"}}}, "+1": {"mean_from_its_crystal_eV": {"r²SCAN": -2.04, "r²SCAN+rVV10": -2.11, "PBEsol": -2.44}, "mean_from_the_free_atom_eV": {"r²SCAN": -8.46, "r²SCAN+rVV10": -8.87, "PBEsol": -10.14, "HSE06": -8.27, "DD-PBE0": -8.5}, "r²SCAN_lowest_sites": {"cell 1": {"from_its_crystal_eV": -1.44, "charge_correction_in_that_eV": 0.1, "film's_bonds_changed": {"broken": {"As–Se": 6, "Se–Se": 1}, "made": {"As–Se": 3}}, "neighbours_Å": "Se 2.52, Se 2.58, Se 2.59, As 2.64, Se 2.65, Se 2.73, Se 2.75, As 3.12", "guest's_Bader_charge_e": 1.64, "cell's_moment_μB": 0, "lowest_empty_level": {"over_the_film's_valence_edge_eV": 1.14, "share_on_the_guest": 0.21}, "atoms_within_3.6_Å_of_the_guest_xyz": "Se 1.03 -2.13 0.87; Se -2.08 -1.04 -1.12; Se 0.72 2.11 -1.32; As -2.30 -0.47 1.19; Se 1.09 1.20 2.09; Se -1.83 1.90 0.68; Se 0.91 -2.05 -1.58; As 2.73 0.93 -1.20"}, "cell 2": {"from_its_crystal_eV": -2.64, "charge_correction_in_that_eV": 0.15, "film's_bonds_changed": {"broken": {"As–Se": 25, "Se–Se": 1}, "made": {"As–Se": 23, "As–As": 1}}, "neighbours_Å": "Se 2.47, Se 2.54, Se 2.54, Se 2.55, Se 2.69, Se 2.78, As 2.94", "guest's_Bader_charge_e": 1.71, "cell's_moment_μB": 0, "lowest_empty_level": {"over_the_film's_valence_edge_eV": 0.9, "share_on_the_guest": 0.44}, "atoms_within_3.6_Å_of_the_guest_xyz": "Se 0.04 2.34 -0.80; Se -2.43 0.08 0.73; Se 1.52 -1.65 -1.20; Se 0.51 -0.99 2.29; Se 2.36 0.87 0.94; Se -1.19 -0.26 -2.50; As -2.22 1.54 -1.16"}}}, "+2": {"mean_from_its_crystal_eV": {"r²SCAN": -1.15, "r²SCAN+rVV10": -1.23, "PBEsol": -1.5}, "mean_from_the_free_atom_eV": {"r²SCAN": -7.57, "r²SCAN+rVV10": -7.99, "PBEsol": -9.2, "HSE06": -7.33, "DD-PBE0": -7.58}, "r²SCAN_lowest_sites": {"cell 1": {"from_its_crystal_eV": -0.5, "charge_correction_in_that_eV": 0.37, "film's_bonds_changed": {"broken": {"As–Se": 5}, "made": {"As–Se": 3}}, "neighbours_Å": "Se 2.62, As 2.65, Se 2.67, Se 2.72, Se 2.75, Se 2.75, Se 2.79, Se 2.79, As 2.84", "guest's_Bader_charge_e": 1.53, "cell's_moment_μB": 1.0, "guest's_Hirshfeld_moment_μB": 0.38, "highest_filled_level": {"over_the_film's_valence_edge_eV": 0.33, "share_on_the_guest": 0.23}, "atoms_within_3.6_Å_of_the_guest_xyz": "Se 0.90 -2.21 1.07; As -1.32 0.27 2.27; Se -1.38 2.17 0.70; Se 1.39 2.15 -0.93; Se 0.65 -2.38 -1.21; Se -2.35 -1.38 -0.39; Se 1.00 1.06 2.38; Se -0.91 0.59 -2.57; As 2.74 0.27 -0.68"}, "cell 2": {"from_its_crystal_eV": -1.8, "charge_correction_in_that_eV": 0.45, "film's_bonds_changed": {"broken": {"As–Se": 25, "Se–Se": 1}, "made": {"As–Se": 23, "As–As": 1}}, "neighbours_Å": "Se 2.48, Se 2.53, Se 2.56, Se 2.56, Se 2.68, Se 2.77, As 2.93", "guest's_Bader_charge_e": 1.71, "cell's_moment_μB": 1.0, "atoms_within_3.6_Å_of_the_guest_xyz": "Se 0.06 2.34 -0.82; Se -2.42 0.12 0.74; Se 0.51 -1.00 2.30; Se 1.48 -1.77 -1.12; Se 2.37 0.85 0.92; Se -1.18 -0.26 -2.49; As -2.20 1.55 -1.17"}}}, "+3": {"mean_from_its_crystal_eV": {"r²SCAN": -0.47, "r²SCAN+rVV10": -0.56, "PBEsol": -0.93}, "mean_from_the_free_atom_eV": {"r²SCAN": -6.89, "r²SCAN+rVV10": -7.32, "PBEsol": -8.63, "HSE06": -6.61, "DD-PBE0": -6.9}, "r²SCAN_lowest_sites": {"cell 1": {"from_its_crystal_eV": -0.17, "charge_correction_in_that_eV": 0.89, "film's_bonds_changed": {"broken": {"As–Se": 5}, "made": {"As–Se": 3}}, "neighbours_Å": "Se 2.53, As 2.64, Se 2.68, Se 2.69, Se 2.71, Se 2.74, Se 2.77, Se 2.81, As 3.13", "guest's_Bader_charge_e": 1.6, "cell's_moment_μB": 0, "lowest_empty_level": {"over_the_film's_valence_edge_eV": 0.43, "share_on_the_guest": 0.25}, "atoms_within_3.6_Å_of_the_guest_xyz": "Se 1.04 -2.07 1.00; As -1.32 0.34 2.26; Se -1.30 2.24 0.69; Se 1.44 2.06 -0.95; Se -2.39 -1.22 -0.39; Se 0.63 -2.36 -1.24; Se 1.05 1.07 2.33; Se -0.90 0.62 -2.59; As 3.00 0.32 -0.82"}, "cell 2": {"from_its_crystal_eV": -0.77, "charge_correction_in_that_eV": 0.9, "film's_bonds_changed": {"broken": {"As–Se": 25, "Se–Se": 1}, "made": {"As–Se": 23, "As–As": 1}}, "neighbours_Å": "Se 2.49, Se 2.52, Se 2.56, Se 2.59, Se 2.67, Se 2.75, As 2.92", "guest's_Bader_charge_e": 1.71, "cell's_moment_μB": 0, "atoms_within_3.6_Å_of_the_guest_xyz": "Se 0.11 2.34 -0.84; Se -2.40 0.18 0.74; Se 0.48 -1.04 2.30; Se 1.44 -1.89 -1.03; Se 2.37 0.81 0.93; Se -1.14 -0.25 -2.49; As -2.15 1.58 -1.19"}}}, "+5": {"mean_from_its_crystal_eV": {"r²SCAN": 1.79, "r²SCAN+rVV10": 1.69, "PBEsol": 1.22}, "mean_from_the_free_atom_eV": {"r²SCAN": -4.63, "r²SCAN+rVV10": -5.07, "PBEsol": -6.48, "HSE06": -4.51, "DD-PBE0": -4.84}, "r²SCAN_lowest_sites": {"cell 1": {"from_its_crystal_eV": 1.82, "charge_correction_in_that_eV": 1.93, "film's_bonds_changed": {"broken": {"As–As": 1, "As–Se": 5}, "made": {"As–Se": 5}}, "neighbours_Å": "Se 2.48, Se 2.61, As 2.63, Se 2.70, Se 2.70, As 2.78, Se 2.79, Se 2.86", "guest's_Bader_charge_e": 1.59, "cell's_moment_μB": 0, "lowest_empty_level": {"over_the_film's_valence_edge_eV": 0.05, "share_on_the_guest": 0.34}, "atoms_within_3.6_Å_of_the_guest_xyz": "Se 1.16 -1.87 1.13; Se -2.27 -1.18 -0.53; As -1.49 0.63 2.08; Se -1.17 2.40 0.40; Se 0.69 -2.38 -1.08; As 2.16 1.60 -0.70; Se 0.88 1.32 2.29; Se -0.61 0.71 -2.70"}, "cell 2": {"from_its_crystal_eV": 1.76, "charge_correction_in_that_eV": 2.38, "film's_bonds_changed": {"broken": {"As–Se": 5}, "made": {"As–Se": 5}}, "neighbours_Å": "Se 2.46, Se 2.49, Se 2.53, Se 2.73, Se 2.79, Se 2.83, Se 2.86", "guest's_Bader_charge_e": 1.73, "cell's_moment_μB": 0, "lowest_empty_level": {"over_the_film's_valence_edge_eV": -0.28, "share_on_the_guest": 0.4}, "atoms_within_3.6_Å_of_the_guest_xyz": "Se -1.61 1.46 -1.16; Se -1.48 -0.86 1.81; Se -0.12 0.99 2.32; Se 2.07 1.77 -0.02; Se 1.03 -0.06 -2.59; Se -1.15 -2.10 -1.50; Se 2.36 -1.51 0.59"}}}}, "charges_with_no_value": {"+4": "In r²SCAN a hole lies in the film, or in a new bond between its anions, in most or all of the cells."}, "doubts": ["Some of these results are doubtful; see the notes after them."], "notes_on_the_results": {"doubts": ["At charge 0 in cell 1, the guest binds to or undoes a flaw of the cell's own (Se with 3 bonds), which may hold some of the charge, and may be rarer in a real film.", "At charge 0 in cell 2, the guest binds to or undoes a flaw of the cell's own (Se with 1 bonds, Se with 3 bonds), which may hold some of the charge, and may be rarer in a real film.", "At charge +1 in cell 1, the guest binds to or undoes a flaw of the cell's own (Se with 3 bonds), which may hold some of the charge, and may be rarer in a real film.", "At charge +1 in cell 2, the guest binds to or undoes a flaw of the cell's own (Se with 1 bonds, Se with 3 bonds), which may hold some of the charge, and may be rarer in a real film.", "At charge +2 in cell 1, the guest binds to or undoes a flaw of the cell's own (Se with 3 bonds), which may hold some of the charge, and may be rarer in a real film.", "At charge +2 in cell 2, in r²SCAN, r²SCAN+rVV10, PBEsol, HSE06 and DD-PBE0, a hole lies in the film, or in a new bond between its anions.", "At charge +2 in cell 2, the program questions the state or energy in HSE06 and DD-PBE0 (gap_may_close).", "At charge +2 in cell 2, the guest binds to or undoes a flaw of the cell's own (Se with 1 bonds, Se with 3 bonds), which may hold some of the charge, and may be rarer in a real film.", "At charge +3 in cell 1, the guest binds to or undoes a flaw of the cell's own (As with 4 bonds, Se with 3 bonds), which may hold some of the charge, and may be rarer in a real film.", "At charge +3 in cell 2, in r²SCAN, r²SCAN+rVV10, PBEsol, HSE06 and DD-PBE0, a hole lies in the film, or in a new bond between its anions.", "At charge +3 in cell 2, the program questions the state or energy in HSE06 and DD-PBE0 (gap_may_close).", "At charge +3 in cell 2, the guest binds to or undoes a flaw of the cell's own (Se with 1 bonds, Se with 3 bonds), which may hold some of the charge, and may be rarer in a real film.", "At charge +5 in cell 1, the guest binds to or undoes a flaw of the cell's own (As with 4 bonds, Se with 3 bonds), which may hold some of the charge, and may be rarer in a real film.", "At charge +5 in cell 2, the guest binds to or undoes a flaw of the cell's own (Se with 1 bonds, Se with 3 bonds), which may hold some of the charge, and may be rarer in a real film."]}, "run_times": ["the guest's starting places, by geometry alone, 2 runs: 11 s each on 4 vCPUs (AMD EPYC 9755).", "relaxations with a learned potential, and not DFT, 24 runs (106 atoms): 4 to 25 s each on one shared H100.", "relaxations at each charge, in r²SCAN at the searches' cutoff, in our DFT code, 2 runs (106 atoms): 303 to 354 s each on one H100.", "single points in r²SCAN, then r²SCAN+rVV10, then PBEsol, with the search for lower states, in our DFT code, 14 runs (105 to 106 atoms): 141 to 1,393 s each on 8 vCPUs (AMD EPYC, AMD EPYC 9755).", "single points in HSE06, then DD-PBE0, with the search for lower states, in our DFT code, 2 runs (105 atoms): 23 to 62 s each on one H200.", "relaxations at each charge, in r²SCAN at the searches' cutoff, in our DFT code, 2 runs (106 atoms): 2,727 to 3,429 s each on 4 vCPUs (AMD EPYC 9755).", "single points in HSE06, then DD-PBE0, with the search for lower states, in our DFT code, 12 runs (106 atoms): 39 to 85 s each on one H100.", "relaxations of the film with the guest taken out, in r²SCAN at the searches' cutoff, in our DFT code, 2 runs (105 atoms): 1,766 to 1,770 s each on 4 vCPUs (AMD EPYC 9755).", "single points in r²SCAN, with the search for lower states, in our DFT code, 2 runs (105 atoms): 701 to 1,554 s each on 8 vCPUs (AMD EPYC 9755).", "the free atom in r²SCAN, in our DFT code (1 atoms): 62 s on 8 vCPUs (AMD EPYC).", "the free atom in r²SCAN+rVV10, in our DFT code (1 atoms): 88 s on 8 vCPUs (AMD EPYC).", "the free atom in PBEsol, in our DFT code (1 atoms): 135 s on 8 vCPUs (AMD EPYC).", "the free atom in HSE06, in our DFT code (1 atoms): 79 s on 8 vCPUs (AMD EPYC).", "the free atom in DD-PBE0, in our DFT code (1 atoms): 121 s on 8 vCPUs (AMD EPYC 9755).", "the guest's own crystal, relaxed in r²SCAN, in our DFT code (1 atoms): 11 s on 8 vCPUs (AMD EPYC).", "the guest's own crystal, relaxed in r²SCAN+rVV10, in our DFT code (1 atoms): 13 s on 8 vCPUs (AMD EPYC).", "the guest's own crystal, relaxed in PBEsol, in our DFT code (1 atoms): 10 s on 8 vCPUs (AMD EPYC)."]}